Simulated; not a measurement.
{"material": "amorphous SiO₂/largely crystalline HfO₂ with an oxide layer of 75% B and 25% Tm", "family": "dipole layers between amorphous silica and largely crystalline hafnia", "design": {"dopant": "Tm", "codopant": "B", "share": 75}, "added_cations_1e14_per_cm2": {"B": 5.44, "Tm": 1.81}, "method": "Learned potentials made this structure. NEP89 quenched the two films, and PET-MAD relaxed them, and then, with every mass set to 25 u, melted the middle of the stack at 5000 K, held it at 3200 K for 4.5 ps, cooled it to 1400 K in 9 ps and then to 100 K, and relaxed it. r²SCAN in our DFT code at 500 eV (PAW, Γ point, dipole correction) then relaxed it for up to 12 steps, towards 0.12 eV/Å. Atoms tagged 0 stayed where the potentials put them, and those tagged 2 moved as one body. The undoped stacks' and crystalline oxides' values were calculated beforehand in our DFT code, with the same PAW files. A threshold shift is the vacuum step of a blank, which is the same stack with a layer of HfO₂, less this stack's. The learned potential is poor for open 4f shells, so it melted Lu in place of Tm, and only the DFT relaxation tells the two apart. There Tm is trivalent, with its 4f electrons held in the core, so their levels are left out of the gap.", "check_against_measurements": "This method missed its check: for six elements, differences between mean shifts were 0.32 V off, where 0.25 was allowed and predicting no change gives 0.44. That supports a large change's direction, and not its size. The other quantities are unchecked. No measured shift was compared for B. No measured shift was compared for Tm.", "limits": "There is no silicon channel, gate metal or fixed charge, and the layer was put at the interface by hand. The potentials have no explicit long-range electrostatics. PET-MAD's energies favour large dipoles more than r²SCAN's do, so it probably exaggerates differences between layers. The slab's free faces can set its gap. The melt's height is fixed by an assumed volume for each oxide, which the added thickness mostly repeats.", "note": "This is one small glass. Its step scatters from glass to glass by 0.6 to 1.2 V, depending on the layer, so only the mean of many is a prediction. A state's shares are as our DFT code divides it among the atoms, and another division would give other shares.", "caution": "Some of these results are doubtful; see the notes after them.", "zero_of_the_shifts": "The blank only adds HfO₂ to HfO₂, which should shift nothing, yet its vacuum step lies 0.26 ± 0.05 V from that of the stack with no layer, for an unknown cause. So the zero of these shifts is unsure by about that much, and those from the blank were mostly more negative than the measured ones. This layer's mean shift is negative from the blank and positive from the stack with no layer, so the calculation doesn't show which way it moves a threshold.", "threshold_shift_of_all_cells_V": {"mean": -0.228, "standard_error": 0.086, "cells": 127, "mean_from_the_stack_with_no_layer": 0.036}, "r2SCAN": {"vacuum_step_hafnia_less_silica_eV": -0.52, "slab_gap_eV": 4.286, "highest_filled_state_shares": {"O": 0.95, "Si": 0.0, "Hf": 0.05, "B": 0.0, "Tm": 0.0}, "lowest_empty_state_shares": {"O": 0.39, "Si": 0.03, "Hf": 0.46, "B": 0.04, "Tm": 0.08}, "threshold_shift_V": -1.04, "largest_force_left_eV_per_angstrom": 0.114, "dopants": {"B": {"effective_coordination_number": 2.94, "oxygen_bond_angstrom": 1.369, "share_of_its_oxygens_on_Si": 0.33, "share_of_its_oxygens_on_Hf": 0.72}, "Tm": {"effective_coordination_number": 5.51, "oxygen_bond_angstrom": 2.22, "share_of_its_oxygens_on_Si": 0.25, "share_of_its_oxygens_on_Hf": 0.92}}, "Si_O_Si_bridges": 43, "oxygens_on_one_Si": 10, "O_O_bonds": 0}, "structure_from_the_learned_potentials": {"cell_angstrom": [10.5, 10.5, 29.0], "elements": "O O Si O O O O Si Si O O Si O O O Si O O Si Si Si O O Si O O O Si O O Si Si O O O O O Si Si O O O Si Si O O Si O O Si O O O O O O O O O Si O Si Si O O O O Si Si O O Si O Hf O Hf O Hf Hf O O Hf Hf O O O O Hf O O O O O O O Hf O Hf O Hf O Hf O O Hf O O Hf O O O Hf O Hf O O O O O Hf O O O Hf O O O O Hf Hf O Hf Hf Hf O O O Hf O O O O O Hf O B O O O B O B O Tm B Tm O B O O B O O O", "tags": "01110100010100111001001000001100110001001010111011101010000110101111011111221112112122221122211211111212211122222222111112111212122112122221122211111111111111111111", "positions_angstrom": [[2.293, 9.936, 7.35], [7.733, 1.107, 10.206], [5.206, 6.868, 11.951], [0.823, 5.533, 12.414], [10.026, 10.475, 7.555], [9.013, 6.413, 13.123], [7.614, 9.796, 6.246], [3.198, 8.731, 6.755], [0.568, 2.601, 8.823], [5.022, 3.521, 13.697], [9.346, 1.275, 5.458], [4.313, 9.846, 11.796], [1.461, 1.271, 8.831], [9.196, 4.045, 5.59], [6.762, 2.032, 13.452], [6.838, 5.575, 9.804], [3.586, 0.044, 17.346], [6.15, 9.936, 8.402], [1.002, 10.329, 8.249], [8.308, 1.726, 13.074], [3.392, 6.002, 7.632], [3.493, 7.612, 7.908], [6.64, 7.279, 12.636], [0.441, 7.893, 5.955], [5.853, 1.203, 6.44], [0.282, 7.858, 7.597], [1.754, 5.787, 7.698], [6.083, 5.442, 6.897], [7.981, 6.498, 10.529], [5.287, 0.158, 10.761], [0.398, 6.431, 8.407], [9.341, 2.633, 6.379], [7.42, 4.025, 9.868], [3.477, 3.866, 11.502], [2.081, 8.043, 5.683], [0.166, 2.857, 7.281], [4.703, 9.292, 6.274], [2.955, 4.468, 10.011], [6.062, 10.117, 6.785], [10.09, 9.16, 5.374], [6.247, 8.788, 15.86], [6.029, 2.026, 8.901], [10.483, 6.006, 13.751], [9.2, 10.286, 6.15], [0.951, 9.414, 9.597], [1.623, 3.668, 9.536], [1.34, 9.515, 11.162], [9.614, 5.577, 7.811], [9.273, 2.054, 14.316], [3.78, 4.452, 13.022], [9.727, 2.676, 9.661], [6.267, 6.156, 8.34], [8.838, 9.271, 18.041], [4.55, 5.86, 6.43], [0.1, 10.268, 11.93], [10.116, 6.56, 5.443], [7.469, 5.895, 6.124], [5.995, 3.833, 6.901], [8.076, 2.392, 7.358], [6.288, 0.582, 9.595], [2.764, 10.224, 11.412], [9.087, 5.544, 6.235], [8.282, 2.676, 10.333], [3.85, 4.76, 8.601], [2.628, 5.988, 10.511], [0.933, 7.091, 14.47], [5.539, 5.789, 10.772], [1.281, 6.52, 11.208], [6.465, 2.39, 7.383], [8.619, 2.804, 11.916], [0.22, 6.505, 9.981], [8.14, 7.202, 11.993], [5.623, 1.676, 18.58], [8.31, 0.255, 19.333], [4.581, 0.511, 21.617], [8.073, 1.773, 23.195], [1.438, 8.009, 11.76], [1.092, 5.32, 19.181], [8.023, 5.631, 15.685], [6.319, 2.924, 23.624], [6.949, 7.312, 19.301], [4.262, 3.167, 15.725], [9.819, 4.359, 22.093], [8.752, 7.46, 15.7], [4.58, 5.761, 21.611], [9.826, 0.483, 23.57], [1.07, 0.517, 21.612], [4.575, 7.021, 23.193], [2.372, 9.576, 15.128], [6.305, 4.323, 19.884], [9.829, 8.174, 23.622], [8.076, 8.489, 21.809], [4.578, 8.488, 21.804], [0.265, 1.821, 16.062], [5.007, 8.582, 18.531], [4.574, 1.773, 23.196], [6.457, 9.686, 19.894], [0.929, 8.965, 19.229], [9.475, 1.822, 19.541], [4.452, 3.4, 19.33], [4.166, 7.728, 15.746], [1.071, 1.774, 23.194], [9.634, 10.408, 15.369], [1.07, 3.241, 21.803], [1.072, 7.024, 23.189], [9.83, 9.699, 20.119], [1.688, 5.822, 17.092], [2.112, 7.545, 15.955], [6.33, 0.483, 23.567], [4.573, 3.235, 21.801], [2.822, 5.731, 23.555], [9.826, 9.611, 22.096], [8.069, 5.767, 21.612], [2.822, 4.354, 22.09], [8.07, 3.24, 21.805], [1.064, 5.764, 21.609], [4.319, 3.998, 17.456], [0.412, 7.121, 19.226], [5.545, 1.623, 16.139], [0.94, 2.013, 19.622], [2.753, 9.463, 19.979], [2.823, 8.171, 23.621], [3.174, 1.832, 19.583], [4.309, 10.469, 19.19], [8.245, 5.107, 17.534], [6.324, 5.732, 23.568], [2.838, 4.518, 19.949], [6.323, 8.173, 23.626], [8.257, 9.246, 16.245], [6.329, 9.607, 22.098], [8.081, 0.516, 21.614], [1.706, 0.308, 16.538], [7.866, 5.53, 19.435], [6.322, 4.358, 22.095], [9.771, 4.717, 19.942], [9.821, 2.925, 23.622], [2.823, 0.482, 23.563], [8.075, 7.021, 23.197], [2.822, 2.923, 23.62], [1.255, 8.783, 17.236], [0.996, 3.448, 18.223], [1.075, 8.491, 21.799], [9.82, 5.733, 23.565], [2.826, 9.607, 22.096], [10.072, 4.918, 14.905], [9.844, 1.249, 15.25], [6.155, 6.372, 15.912], [8.398, 0.152, 12.73], [7.139, 4.139, 14.559], [5.54, 7.553, 15.883], [2.841, 4.26, 14.364], [6.418, 3.277, 13.864], [4.263, 6.003, 12.965], [4.486, 9.985, 15.323], [6.207, 1.366, 17.345], [1.127, 3.879, 16.075], [4.499, 8.233, 11.495], [6.146, 8.4, 19.209], [4.663, 10.208, 13.298], [1.031, 0.467, 18.45], [9.314, 9.842, 12.128], [7.373, 0.677, 17.367], [2.701, 2.103, 15.916], [8.899, 8.6, 11.731]]}, "structure_after_r2SCAN": {"cell_angstrom": [10.5, 10.5, 29.0], "elements": "O O Si O O O O Si Si O O Si O O O Si O O Si Si Si O O Si O O O Si O O Si Si O O O O O Si Si O O O Si Si O O Si O O Si O O O O O O O O O Si O Si Si O O O O Si Si O O Si O Hf O Hf O Hf Hf O O Hf Hf O O O O Hf O O O O O O O Hf O Hf O Hf O Hf O O Hf O O Hf O O O Hf O Hf O O O O O Hf O O O Hf O O O O Hf Hf O Hf Hf Hf O O O Hf O O O O O Hf O B O O O B O B O Tm B Tm O B O O B O O O", "tags": "01110100010100111001001000001100110001001010111011101010000110101111011111221112112122221122211211111212211122222222111112111212122112122221122211111111111111111111", "positions_angstrom": [[2.293, 9.936, 7.35], [7.715, 1.1, 10.224], [5.147, 6.882, 11.872], [0.786, 5.472, 12.306], [10.026, 10.475, 7.555], [8.938, 6.346, 12.975], [7.614, 9.796, 6.246], [3.198, 8.731, 6.755], [0.568, 2.601, 8.823], [4.894, 3.592, 13.57], [9.346, 1.275, 5.458], [4.268, 9.829, 11.727], [1.461, 1.271, 8.831], [9.196, 4.045, 5.59], [6.528, 2.079, 13.04], [6.82, 5.549, 9.798], [3.314, -0.02, 17.13], [6.15, 9.936, 8.402], [1.002, 10.329, 8.249], [8.1, 1.678, 13.029], [3.392, 6.002, 7.632], [3.493, 7.612, 7.908], [6.579, 7.312, 12.55], [0.441, 7.893, 5.955], [5.853, 1.203, 6.44], [0.282, 7.858, 7.597], [1.754, 5.787, 7.698], [6.083, 5.442, 6.897], [7.934, 6.537, 10.441], [5.227, 0.172, 10.71], [0.398, 6.431, 8.407], [9.341, 2.633, 6.379], [7.426, 4.009, 9.926], [3.402, 3.89, 11.438], [2.081, 8.043, 5.683], [0.166, 2.857, 7.281], [4.703, 9.292, 6.274], [2.911, 4.494, 9.972], [6.062, 10.117, 6.785], [10.09, 9.16, 5.374], [6.132, 8.637, 15.694], [6.029, 2.026, 8.901], [10.386, 5.916, 13.612], [9.2, 10.286, 6.15], [0.926, 9.417, 9.592], [1.585, 3.7, 9.499], [1.292, 9.519, 11.163], [9.614, 5.577, 7.811], [8.647, 1.89, 14.522], [3.658, 4.518, 12.941], [9.719, 2.658, 9.646], [6.267, 6.156, 8.34], [8.711, 9.164, 17.812], [4.55, 5.86, 6.43], [0.04, 10.271, 11.917], [10.116, 6.56, 5.443], [7.469, 5.895, 6.124], [5.995, 3.833, 6.901], [8.076, 2.392, 7.358], [6.275, 0.587, 9.594], [2.712, 10.235, 11.4], [9.087, 5.544, 6.235], [8.306, 2.659, 10.373], [3.85, 4.76, 8.601], [2.594, 6.028, 10.439], [0.788, 7.026, 14.325], [5.513, 5.748, 10.753], [1.252, 6.531, 11.172], [6.465, 2.39, 7.383], [8.72, 2.709, 11.948], [0.175, 6.531, 9.966], [8.078, 7.21, 11.91], [5.401, 1.562, 18.358], [8.039, 0.175, 19.108], [4.277, 0.428, 21.35], [7.769, 1.69, 22.929], [1.399, 8.009, 11.748], [0.802, 5.257, 18.977], [7.892, 5.525, 15.439], [6.015, 2.841, 23.358], [6.666, 7.215, 18.984], [4.101, 3.014, 15.5], [9.515, 4.275, 21.826], [8.63, 7.349, 15.522], [4.276, 5.678, 21.344], [9.522, 0.399, 23.303], [0.766, 0.433, 21.345], [4.271, 6.937, 22.926], [2.251, 9.449, 14.895], [6.016, 4.233, 19.615], [9.525, 8.091, 23.356], [7.772, 8.406, 21.542], [4.274, 8.404, 21.537], [0.121, 1.855, 15.766], [4.701, 8.487, 18.277], [4.27, 1.69, 22.929], [6.182, 9.57, 19.629], [0.593, 8.889, 18.921], [9.186, 1.742, 19.297], [4.156, 3.315, 19.094], [4.041, 7.599, 15.576], [0.767, 1.69, 22.928], [9.648, 10.326, 15.306], [0.766, 3.157, 21.536], [0.768, 6.941, 22.922], [9.549, 9.652, 19.877], [1.506, 5.769, 16.926], [1.993, 7.444, 15.785], [6.026, 0.4, 23.3], [4.269, 3.152, 21.534], [2.518, 5.648, 23.288], [9.522, 9.527, 21.829], [7.765, 5.683, 21.345], [2.518, 4.271, 21.824], [7.766, 3.156, 21.538], [0.761, 5.681, 21.342], [4.001, 3.867, 17.204], [0.081, 7.044, 18.948], [5.392, 1.508, 15.921], [0.658, 1.899, 19.363], [2.425, 9.392, 19.704], [2.519, 8.088, 23.354], [2.892, 1.744, 19.33], [4.011, 10.368, 18.968], [7.976, 4.954, 17.279], [6.02, 5.648, 23.302], [2.57, 4.439, 19.698], [6.019, 8.089, 23.359], [8.138, 9.136, 16.028], [6.025, 9.523, 21.832], [7.777, 0.432, 21.347], [1.448, 0.202, 16.221], [7.577, 5.428, 19.167], [6.018, 4.275, 21.828], [9.465, 4.641, 19.686], [9.517, 2.842, 23.356], [2.519, 0.398, 23.296], [7.771, 6.938, 22.93], [2.518, 2.839, 23.354], [1.075, 8.689, 16.981], [0.731, 3.388, 18.019], [0.771, 8.407, 21.532], [9.516, 5.649, 23.298], [2.522, 9.523, 21.829], [9.971, 4.802, 14.721], [9.603, 1.195, 15.194], [6.012, 6.222, 15.615], [8.31, 0.109, 12.701], [7.121, 4.172, 14.09], [5.414, 7.413, 15.667], [2.7, 4.282, 14.242], [6.281, 3.326, 13.532], [4.147, 6.066, 12.872], [4.339, 9.855, 15.238], [6.008, 1.244, 17.143], [1.053, 3.831, 15.904], [4.451, 8.231, 11.35], [5.858, 8.303, 18.928], [4.66, 10.14, 13.223], [0.722, 0.406, 18.122], [9.254, 9.832, 12.096], [7.161, 0.525, 17.153], [2.548, 1.95, 15.593], [8.867, 8.591, 11.682]]}, "notes_on_the_results": {"known_limit": "Where our DFT code holds a lanthanide's 4f shell in the core, it uses pslibrary's PAW files with an added f projector. That projector was set by agreement with VASP, so a repeat in VASP isn't wholly independent. "}, "run_times": ["melt and quench of 2 cells with the learned potential PET-MAD, 64 runs (164 atoms): 2,099 to 4,952 s each on 4 vCPUs (AMD EPYC, Intel Xeon).", "r²SCAN relaxation in our DFT code, 128 runs (164 atoms): 104 to 811 s each on 16 vCPUs (AMD EPYC, Intel Xeon).", "HSE06 single point in our DFT code, 4 runs (164 atoms): 453 to 1,046 s each on 16 vCPUs (AMD EPYC, Intel Xeon)."]}